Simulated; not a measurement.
{"formula": "Hf2Pt", "space_group": "I4/mmm", "property": "Bader charges", "method": {"name": "r²SCAN, with Bader's analysis of the density", "program": "our DFT code", "known_error": "In our tests on over 100 crystals, our DFT code's and VASP's mean charges of an element differed by 0.01 e in the median, and by about 0.3 e at most, in perchlorates, where our DFT code's match a calculation with all the electrons."}, "notes": ["A Bader charge is not an oxidation state: in a salt it's usually smaller, and in an alloy it also counts how the atoms share the space.", "Our own script averages the atoms' charges, and gives any maximum of the density on a bond between two like atoms of a non-metal or metalloid to those atoms.", "Electrons between the atoms, as in an electride, count as an atom's unless the density has a maximum there.", "The values leave out spin–orbit coupling."], "caution": "Some of these results are doubtful; see the notes after them.", "values": {"mean_charges_e": {"Hf": null, "Pt": -1.81}, "mean_basin_volumes_Å3": {"Hf": 16.2, "Pt": 24.1}, "electrons_outside_the_atoms_per_formula_unit": null}, "structure": {"cell": {"a": 3.303, "c": 10.575}, "sites": [["Hf", "4e", 0, 0, 0.3428], ["Pt", "2a", 0, 0, 0]], "relaxed_in": "r²SCAN", "starting_structure": "a calculated one from the Open Quantum Materials Database"}, "ground_state": {"method": "r²SCAN", "program": "our DFT code", "energy_above_hull_meV_per_atom": 44, "magnetic_order": "none"}, "notes_on_the_results": {"notes": ["The density has maxima away from the nuclei, whose 0.25 electrons per formula unit belong to no atom.", "Some are so faint that a small change of the density could remove them. Hf has +1.03 e with them and about +0.91 without, so its charge is not settled.", "The basins leave out 2% of the cell, where the density is under 0.001 electrons per bohr³ or belongs to no atom.", "The remaining notes are on the crystal's structure and ground state.", "The crystal lies 44 meV per atom above another structure of this formula, one built by analogy with a form of Zr₂Pt, in space group Fd-3m."]}, "run_times": {"this_property": ["Our DFT code, r²SCAN single point with Bader charges (3 atoms, 4,000 k-points): 45 s on 4 vCPUs (Intel Xeon)."]}}